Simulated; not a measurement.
{"formula": "SrPtSb", "space_group": "P-6m2", "property": "relaxed structure and formation energy", "method": {"name": "r²SCAN+rVV10", "program": "our DFT code", "known_error": "On compounds with a large volume per atom in our tests, it missed measured formation enthalpies by 0.06 eV per atom and volumes by 1.7% on average."}, "notes": ["A learned potential took the relaxation's first steps, and DFT finished it. No distortion of lower symmetry was looked for, except any that an order of spins or orbitals brings, so the crystal may be unstable against one.", "The values with spin–orbit coupling rest on a further run, with no atom moved. All the others leave it out. In our tests on six compounds, our DFT code and VASP differed by 0.01 eV per atom on average in the coupling's effect on the formation energy.", "The hull is built from a list of measured and predicted phases of these elements, in the same method. Most of those were relaxed by a learned potential and then loosely by DFT, which in a few left the potential's cell as it was.", "In our tests the cohesive energies of 22 transition metals missed by 0.4 eV per atom on average, and a compound carries its elements' errors in proportion.", "The states at the Fermi level are averaged over about 0.1 eV.", "A real form can lie above another if it is made at high pressure or temperature. DFT can also misrank two forms, as r²SCAN puts rutile above anatase, and hcp Co above bcc."], "structure": {"cell": {"a": 4.514, "c": 4.512}, "sites": [["Sr", "1a", 0, 0, 0], ["Pt", "1d", "1/3", "2/3", 0.5], ["Sb", "1f", "2/3", "1/3", 0.5]], "relaxed_in": "r²SCAN+rVV10", "before_relaxation": {"source": "a calculated one from the Materials Project", "space_group": "P-6m2", "cell": {"a": 4.507, "c": 4.64}, "sites": [["Sr", "1a", 0, 0, 0], ["Pt", "1d", "1/3", "2/3", 0.5], ["Sb", "1f", "2/3", "1/3", 0.5]]}}, "values": {"formation_energy_eV_per_atom": -1.059, "energy_above_hull_meV_per_atom": 6, "cohesive_energy_eV_per_atom": 4.68, "band_gap_eV": 0.0, "states_at_fermi_level_per_eV_per_atom": 0.45, "unenhanced_sommerfeld_coefficient_mJ_per_K2_per_mol_of_atoms": 1.06, "density_g_per_cm3": 8.44, "volume_Å3_per_atom": 26.54, "magnetic_order": "none", "formation_energy_with_spin_orbit_eV_per_atom": -1.034, "band_gap_with_spin_orbit_eV": 0.0, "states_at_fermi_level_with_spin_orbit_per_eV_per_atom": 0.43, "dimensions_of_bonding": 3, "is_polar": false, "nearest_neighbours_Å": {"Pt–Sb": 2.61, "Sr–Pt": 3.45}, "neighbours": {"Sr": "6 Pt at 3.45 Å and 6 Sb at 3.45 Å", "Pt": "3 Sb at 2.61 Å and 6 Sr at 3.45 Å", "Sb": "3 Pt at 2.61 Å and 6 Sr at 3.45 Å"}, "lowest_mixture_of_other_formulas": [{"formula": "Sr3Pt2Sb3", "space_group": "Cmcm", "share_of_atoms": 0.667, "formation_energy_eV_per_atom": -1.06, "structure_is_from": "Alexandria"}, {"formula": "SrPt2Sb2", "space_group": "P4/nmm", "share_of_atoms": 0.208, "formation_energy_eV_per_atom": -0.836, "structure_is_by_analogy": true}, {"formula": "SrPt2", "space_group": "Fd-3m", "share_of_atoms": 0.125, "formation_energy_eV_per_atom": -0.928, "structure_is_from": "the Materials Project"}], "energy_above_that_mixture_meV_per_atom": -62}, "notes_on_the_results": {"notes": ["The formation energy is relative to fcc Sr (ferromagnetic in r²SCAN+rVV10, unlike the real metal; the moments lower it by about 8 meV per atom), fcc Pt and rhombohedral Sb.", "The crystal lies 6 meV per atom above another structure of this formula, one from Alexandria in space group I4_1md. That structure has a formation energy of −1.065 eV per atom and 26.4 Å³ per atom, and is listed with 6 atoms in its primitive cell. On its own mesh of k-points, that structure's gap is zero in r²SCAN+rVV10.", "The relaxed crystal is itself among the listed phases, one from the Materials Project, and the Materials Project or the COD lists a sample in its space group.", "No lower state came from starting with parallel spins."]}, "run_times": {"relaxation_and_ground_state": ["Our DFT code, r²SCAN+rVV10 single point, 4 runs (3 atoms): from 6 s (8×8×8 k-mesh, light settings) to 19 s (5×5×5 k-mesh, spin-polarised) on 4 vCPUs (AMD EPYC), summing to 49 s.", "Our DFT code, r²SCAN+rVV10 relaxation (3 atoms, 8×8×8 k-mesh, 7 steps): 67 s on 4 vCPUs (AMD EPYC).", "Our DFT code, r²SCAN+rVV10 relaxation (3 atoms, 15×15×15 k-mesh, 5 steps): 43 s on 16 vCPUs (AMD EPYC).", "Our DFT code, r²SCAN+rVV10 single point with band energies (3 atoms, 9×9×9 k-mesh, bands at 236 k-points): 30 s on 4 vCPUs (AMD EPYC).", "Our DFT code, r²SCAN+rVV10 single point with density of states (3 atoms, 13×13×13 k-mesh): 26 s on 4 vCPUs (AMD EPYC).", "Our DFT code, r²SCAN+rVV10+SOC single point with density of states (3 atoms, 13×13×13 k-mesh): 15 s on 16 vCPUs (AMD EPYC).", "Together these used 27 vCPU-minutes."]}}